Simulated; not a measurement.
{"formula": "HfFe6Zn6", "space_group": "Immm", "property": "a calculation that gave no result", "of": {"calculation": "magnetocrystalline anisotropy", "settings": {"functional": "r2SCAN", "self-consistent": false}}, "method": {"name": "magnetocrystalline anisotropy, for the crystal as relaxed in r²SCAN", "program": "dft"}, "notes": ["The remaining notes are on the crystal's structure and ground state.", "r²SCAN puts the magnetic metals Cr, Fe and Co too low in energy beside many of their compounds, so one that has been made can seem unstable, most of all where that element is among its competing phases.", "r²SCAN can give a metal moments that are too large, or that the real one lacks, and can choose the wrong order."], "structure": {"cell": {"a": 4.838, "b": 8.503, "c": 8.56}, "sites": [["Hf", "2a", 0, 0, 0], ["Fe", "4j", 0.5, 0, 0.2148], ["Fe", "8k", 0.25, 0.25, 0.25], ["Zn", "4g", 0, 0.3489, 0], ["Zn", "4h", 0, 0.2921, 0.5], ["Zn", "4i", 0, 0, 0.3384]], "relaxed_in": "r²SCAN", "starting_structure": "a calculated one from the Alexandria database"}, "ground_state": {"method": "r²SCAN", "program": "dft", "energy_above_hull_meV_per_atom": 96, "magnetic_order": "ferromagnetic"}, "notes_on_the_results": {"notes": ["The anisotropy is not settled, since the spins' response to spin–orbit coupling comes out unstable. An unstable response may be the method's fault, or the calculated collinear order may be no minimum."]}, "run_times": {"this_calculation": ["r²SCAN single point with force-theorem magnetic anisotropy, stopped by an error, 3 runs (13 atoms, 324 k-points, spin-polarised): 84 s to 2.4 min each on 16 vCPUs, summing to 5.7 min."]}}